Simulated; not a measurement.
{"material": "HfO2 with Zr on 25% of the cation sites, stress-free", "series": ["HfO2 with 8 X on cation sites, in a cell of 32 formula units, stress-free: the element X changes", "HfO2 with n Zr on cation sites, in a cell of 32 formula units, stress-free: the number n changes", "HfO2 with 8 Zr on cation sites, in a cell of 32 formula units, stress-free: the dopants' arrangement changes"], "method": "Plane-wave PAW DFT in our DFT code, with static nuclei, in a neutral periodic cell of 32 formula units, Hf24Zr8O64. Structures were searched with the learned potential PET-MAD, which also proposed the steps, and relaxed on r²SCAN+rVV10's forces at the k-point (¼, ¼, ¼). Values in r²SCAN, PBEsol and LDA are each relaxed again in that functional, on its own lattice, and HSE06's are single points on the r²SCAN+rVV10 structures. Energies, gaps and charges are taken on four k-points that include Γ, after a search for lower electronic states, which also tries spin in the main method, and in the others if the gap is narrow. A gap is between the last filled and the first empty level there, a defect's included. The smooth cutoff is centred at 570 eV, or 510 eV in HSE06. The cell's edges are free and its angles held, but for the monoclinic phase's own. The polar phase's long axis is a, its polar and spacer layers alternate along b, and its polar axis is c. Space groups are those of the pure oxides. Each phase was tested for a plateau by relaxing its atoms further, towards 0.001 eV/Å, and then its cell if they moved, and any fall of over 0.5 meV per formula unit was kept. The cations are in one fixed quasi-random arrangement. Coordinations are Hoppe's effective ones, with their weighted bond lengths. The search for the tetragonal phase leans against forms in which Hf and Zr lose their eighth bond, and of two searches for a sevenfold phase, one that keeps it whole is preferred to one that half collapses. Two cells' levels are lined up by the mean electrostatic potential at their O atoms. There is no vibrational, surface or interface energy.", "known_errors": ["The checks against measurements give mean differences, for r²SCAN+rVV10 unless another method is named. Our marks were set beforehand. A value's is in brackets, and changes between compositions or stresses have to be within 50% of their size, with 80% going the right way.", "The polar phase's lattice constants, against measured ones of HfO2 with Ce, Y or Zr and of ZrO2: 0.6% off on 16 values (mark 1%). This met our marks.", "The HSE06 gap, against a film of Hf0.5Zr0.5O2: 6% too high on 1 value (mark 10%). This met our marks.", "The tetragonal phase's energy over the monoclinic's at 0 K, against the heats of that change in hot HfO2 and ZrO2: 28% too high on 2 values (mark 30%); the change is 98% off. This missed our marks.", "Whether the dopants with which one lab found a high remanent polarisation (Y, La, Sr, Ba, Nd, Sm and Er) favour polar over monoclinic HfO2, at 6.25%, more than those with a low one (Al, Ga, In, Mg, Co and Ni): 42 of 42 pairs go the right way. This met our marks. The order within either group wasn't tested.", "Which way HfO2's phases move with more Y, Sr, Ba, Mg or Ce, against experiment: 5 of 6 go the right way. This met our marks. The wrong one is Mg's.", "Other dopants weren't checked, nor the effects of vacancies or strain.", "VASP's r²SCAN+rVV10 differs by 6% on 23 energies (of 36 meV per formula unit on average).", "In undoped crystals, on 33 energies (of 47 meV per formula unit on average), the differences from the RPA are 6% for r²SCAN+rVV10, 33% for r²SCAN, 13% for PBEsol, 35% for LDA and 50% for HSE06.", "A doped cell's stress-free phases are searched twice, the second time harder. So a lower form may remain.", "Another quasi-random arrangement of the dopants changed 84 energies between phases by 24% on average, and 28 meV per formula unit at most."], "energy_over_the_polar_phase_meV_per_formula_unit": {"monoclinic (P2₁/c)": {"r²SCAN+rVV10": -41.4, "r²SCAN": -58.7, "PBEsol": -58.5, "LDA": -46.8, "HSE06": -67.5, "methods_agree_on_the_sign": "yes"}, "antipolar orthorhombic (Pbca)": {"r²SCAN+rVV10": -18.3, "r²SCAN": -14.5, "PBEsol": -15.3, "LDA": -17.2, "HSE06": -11.9, "methods_agree_on_the_sign": "yes"}, "tetragonal (P4₂/nmc)": {"r²SCAN+rVV10": 67.5, "r²SCAN": 69.5, "PBEsol": 62.9, "LDA": 53.7, "HSE06": 65.6, "methods_agree_on_the_sign": "yes"}, "non-polar orthorhombic (Pbcn)": {"r²SCAN+rVV10": 77.5, "r²SCAN": 33.8, "PBEsol": 74.3, "LDA": 134.0, "HSE06": 7.4, "methods_agree_on_the_sign": "yes"}}, "lowest_of_these": {"r²SCAN+rVV10": "monoclinic", "r²SCAN": "monoclinic", "PBEsol": "monoclinic", "LDA": "monoclinic", "HSE06": "monoclinic"}, "r²SCAN+rVV10_over_the_polar_phase_in_two_other_quasi_random_arrangements_searched_once_meV_per_formula_unit": [{"monoclinic": -41.8, "antipolar": -18.2, "tetragonal": 67.4, "Pbcn": 77.7}, {"monoclinic": -41.8, "antipolar": -18.2, "tetragonal": 67.5, "Pbcn": 77.6}], "changes": {"from": "HfO2, stress-free", "the monoclinic (P2₁/c) phase's energy over the polar phase's, in meV per formula unit": {"r²SCAN+rVV10": 2.8, "r²SCAN": 3.0, "PBEsol": 2.3, "LDA": 2.8, "HSE06": 1.8, "methods_agree_on_the_sign": "too close to tell"}, "the antipolar orthorhombic (Pbca) phase's energy over the polar phase's, in meV per formula unit": {"r²SCAN+rVV10": 1.5, "r²SCAN": 1.5, "PBEsol": 1.4, "LDA": 1.4, "HSE06": 1.5, "methods_agree_on_the_sign": "too close to tell"}, "the tetragonal (P4₂/nmc) phase's energy over the polar phase's, in meV per formula unit": {"r²SCAN+rVV10": -13.8, "r²SCAN": -13.2, "PBEsol": -12.4, "LDA": -14.6, "HSE06": -11.6, "methods_agree_on_the_sign": "yes"}, "the non-polar orthorhombic (Pbcn) phase's energy over the polar phase's, in meV per formula unit": {"r²SCAN+rVV10": 11.6, "r²SCAN": 13.4, "PBEsol": 11.7, "LDA": 11.0, "HSE06": 11.5, "methods_agree_on_the_sign": "yes"}, "the polar phase's gap, in eV": {"r²SCAN+rVV10": -0.31, "r²SCAN": -0.31, "PBEsol": -0.26, "LDA": -0.23, "HSE06": -0.32, "methods_agree_on_the_sign": "yes"}, "the polar phase's last filled and first empty levels, in eV": {"HSE06": [0.0, -0.32]}}, "phases": {"polar orthorhombic (Pca2₁)": {"search": "PET-MAD relaxed 3 starts, of which 3 kept this phase, and r²SCAN+rVV10 refined 2.", "r²SCAN+rVV10": {"a_b_c_A": [5.241, 5.029, 5.053], "volume_per_cation_site_A3": 33.3, "by_element": {"Zr": {"coordination": 6.8, "bond_A": 2.144, "bader_charge_e": 2.69}, "Hf": {"coordination": 6.8, "bond_A": 2.133, "bader_charge_e": 2.73}, "O": {"coordination": 3.4, "bond_A": 2.134, "bader_charge_e": -1.36}}, "mean_anion_shifts_from_fluorite_A": {"tetragonal_along_a": 0.352, "polar_along_c": 0.287, "antipolar_along_c": 0.284}, "rms_shift_from_the_pure_phase_A": 0.03}, "r²SCAN": {"a_b_c_A": [5.257, 5.04, 5.069]}, "PBEsol": {"a_b_c_A": [5.235, 5.026, 5.049]}, "LDA": {"a_b_c_A": [5.19, 4.987, 5.005]}, "gap_eV": {"r²SCAN+rVV10": 4.67, "r²SCAN": 4.67, "PBEsol": 4.12, "LDA": 4.14, "HSE06": 5.82}}, "monoclinic (P2₁/c)": {"search": "PET-MAD relaxed 3 starts, of which 3 kept this phase, and r²SCAN+rVV10 refined 2.", "r²SCAN+rVV10": {"a_b_c_A": [5.268, 5.1, 5.196], "angles_deg": [90.0, 90.0, 99.2], "volume_per_cation_site_A3": 34.44, "by_element": {"Zr": {"coordination": 6.7, "bond_A": 2.138, "bader_charge_e": 2.68}, "Hf": {"coordination": 6.7, "bond_A": 2.127, "bader_charge_e": 2.72}, "O": {"coordination": 3.4, "bond_A": 2.131, "bader_charge_e": -1.36}}}, "r²SCAN": {"a_b_c_A": [5.303, 5.123, 5.192], "angles_deg": [90.0, 90.0, 99.5]}, "PBEsol": {"a_b_c_A": [5.28, 5.107, 5.182], "angles_deg": [90.0, 90.0, 99.6]}, "LDA": {"a_b_c_A": [5.221, 5.057, 5.152], "angles_deg": [90.0, 90.0, 99.5]}, "gap_eV": {"r²SCAN+rVV10": 4.4, "r²SCAN": 4.4, "PBEsol": 3.81, "LDA": 3.81, "HSE06": 5.51}, "last_filled_and_first_empty_levels'_shifts_from_the_polar_phase_eV": {"HSE06": [0.03, -0.28]}}, "antipolar orthorhombic (Pbca)": {"search": "PET-MAD relaxed 3 starts, of which 3 kept this phase, and r²SCAN+rVV10 refined 2.", "r²SCAN+rVV10": {"a_b_c_A": [5.229, 5.002, 5.056], "volume_per_cation_site_A3": 33.06, "by_element": {"Zr": {"coordination": 6.8, "bond_A": 2.147, "bader_charge_e": 2.69}, "Hf": {"coordination": 6.9, "bond_A": 2.135, "bader_charge_e": 2.73}, "O": {"coordination": 3.5, "bond_A": 2.136, "bader_charge_e": -1.36}}}, "r²SCAN": {"a_b_c_A": [5.239, 5.016, 5.071]}, "PBEsol": {"a_b_c_A": [5.226, 4.999, 5.052]}, "LDA": {"a_b_c_A": [5.185, 4.958, 5.008]}, "gap_eV": {"r²SCAN+rVV10": 4.64, "r²SCAN": 4.62, "PBEsol": 4.06, "LDA": 4.09, "HSE06": 5.78}, "last_filled_and_first_empty_levels'_shifts_from_the_polar_phase_eV": {"HSE06": [-0.12, -0.16]}}, "tetragonal (P4₂/nmc)": {"search": "PET-MAD relaxed 3 starts, of which 3 kept this phase, and r²SCAN+rVV10 refined 2.", "r²SCAN+rVV10": {"a_b_c_A": [5.184, 5.055, 5.055], "volume_per_cation_site_A3": 33.11, "by_element": {"Zr": {"coordination": 6.7, "bond_A": 2.152, "bader_charge_e": 2.7}, "Hf": {"coordination": 6.6, "bond_A": 2.14, "bader_charge_e": 2.74}, "O": {"coordination": 3.3, "bond_A": 2.143, "bader_charge_e": -1.36}}, "rms_shift_from_the_pure_phase_A": 0.01, "share_of_Hf_and_Zr_with_eight_bonds_of_those_that_vacancies_allow": 1}, "r²SCAN": {"a_b_c_A": [5.207, 5.067, 5.067]}, "PBEsol": {"a_b_c_A": [5.171, 5.051, 5.051]}, "LDA": {"a_b_c_A": [5.104, 5.01, 5.01]}, "gap_eV": {"r²SCAN+rVV10": 4.98, "r²SCAN": 4.99, "PBEsol": 4.37, "LDA": 4.29, "HSE06": 6.12}, "last_filled_and_first_empty_levels'_shifts_from_the_polar_phase_eV": {"HSE06": [-0.19, 0.11]}}, "non-polar orthorhombic (Pbcn)": {"search": "PET-MAD relaxed 3 starts, of which 3 kept this phase, and r²SCAN+rVV10 refined 2.", "r²SCAN+rVV10": {"a_b_c_A": [5.708, 4.923, 5.207], "volume_per_cation_site_A3": 36.58, "by_element": {"Zr": {"coordination": 5.8, "bond_A": 2.094, "bader_charge_e": 2.71}, "Hf": {"coordination": 5.9, "bond_A": 2.082, "bader_charge_e": 2.74}, "O": {"coordination": 2.9, "bond_A": 2.085, "bader_charge_e": -1.37}}}, "r²SCAN": {"a_b_c_A": [5.738, 4.924, 5.226]}, "PBEsol": {"a_b_c_A": [5.708, 4.924, 5.2]}, "LDA": {"a_b_c_A": [5.631, 4.907, 5.146]}, "gap_eV": {"r²SCAN+rVV10": 5.23, "r²SCAN": 5.17, "PBEsol": 4.63, "LDA": 4.72, "HSE06": 6.37}, "last_filled_and_first_empty_levels'_shifts_from_the_polar_phase_eV": {"HSE06": [-0.42, 0.13]}}}, "r²SCAN+rVV10_structure_of_the_polar_phase": {"cell_A": [[10.481, 0.0, 0.0], [0.0, 10.059, 0.0], [0.0, 0.0, 10.106]], "fractional_positions": {"Zr": "0.0159 0.0083 0.9998; 0.2339 0.5083 0.2497; 0.4842 0.2409 0.2491; 0.5154 0.5085 0.5001; 0.4842 0.7421 0.7499; 0.7348 0.5084 0.2499; 0.7345 0.5078 0.7501; 0.7654 0.7418 0.9999", "Hf": "0.0164 0.0087 0.5000; 0.9840 0.2409 0.2501; 0.9839 0.2413 0.7499; 0.0162 0.5090 0.9998; 0.0164 0.5088 0.5003; 0.9841 0.7413 0.2507; 0.9842 0.7414 0.7497; 0.2337 0.0086 0.2503; 0.2336 0.0089 0.7499; 0.2658 0.2409 0.9995; 0.2658 0.2408 0.5004; 0.2334 0.5089 0.7505; 0.2665 0.7414 0.0006; 0.2658 0.7419 0.5003; 0.5163 0.0091 0.9998; 0.5159 0.0091 0.4998; 0.4832 0.2410 0.7502; 0.5156 0.5086 0.0000; 0.4838 0.7417 0.2505; 0.7339 0.0086 0.2504; 0.7337 0.0097 0.7490; 0.7664 0.2410 0.9997; 0.7667 0.2405 0.4995; 0.7665 0.7418 0.5004", "O": "0.1335 0.1455 0.1258; 0.1168 0.1451 0.3754; 0.1327 0.1451 0.6253; 0.1174 0.1457 0.8749; 0.0643 0.4107 0.1808; 0.1833 0.4105 0.4327; 0.0653 0.4112 0.6818; 0.1836 0.4107 0.9316; 0.1327 0.6456 0.1250; 0.1163 0.6455 0.3761; 0.1332 0.6451 0.6255; 0.1170 0.6452 0.8752; 0.0666 0.9106 0.1827; 0.1839 0.9111 0.4317; 0.0657 0.9112 0.6814; 0.1851 0.9106 0.9307; 0.3824 0.1039 0.1244; 0.3664 0.1043 0.3755; 0.3827 0.1053 0.6250; 0.3670 0.1048 0.8748; 0.3147 0.3384 0.1801; 0.4326 0.3388 0.4315; 0.3154 0.3393 0.6817; 0.4336 0.3388 0.9316; 0.3838 0.6060 0.1251; 0.3664 0.6069 0.3753; 0.3816 0.6054 0.6258; 0.3660 0.6046 0.8760; 0.3160 0.8393 0.1821; 0.4341 0.8397 0.4319; 0.3153 0.8403 0.6808; 0.4341 0.8394 0.9328; 0.6337 0.1437 0.1242; 0.6175 0.1442 0.3752; 0.6328 0.1459 0.6247; 0.6167 0.1454 0.8747; 0.5643 0.4114 0.1813; 0.6836 0.4096 0.4321; 0.5651 0.4106 0.6831; 0.6836 0.4105 0.9339; 0.6322 0.6449 0.1258; 0.6172 0.6462 0.3757; 0.6339 0.6453 0.6253; 0.6161 0.6438 0.8760; 0.5665 0.9105 0.1808; 0.6840 0.9110 0.4316; 0.5657 0.9125 0.6808; 0.6839 0.9117 0.9298; 0.8828 0.1055 0.1254; 0.8673 0.1049 0.3749; 0.8831 0.1049 0.6247; 0.8662 0.1060 0.8741; 0.8153 0.3378 0.1811; 0.9336 0.3398 0.4305; 0.8161 0.3381 0.6803; 0.9335 0.3397 0.9305; 0.8842 0.6055 0.1254; 0.8673 0.6060 0.3760; 0.8841 0.6061 0.6248; 0.8680 0.6052 0.8754; 0.8170 0.8399 0.1823; 0.9340 0.8398 0.4317; 0.8157 0.8396 0.6818; 0.9348 0.8391 0.9302"}}, "run_times": ["one phase's search with PET-MAD, and its r²SCAN+rVV10 relaxations in our DFT code, 3 runs (96 atoms): 69 to 107 s each on 4 vCPUs (AMD EPYC).", "one phase's search with PET-MAD, and its r²SCAN+rVV10 relaxations in our DFT code, 17 runs (96 atoms): 49 to 162 s each on 8 vCPUs (AMD EPYC, Intel Xeon).", "tighter r²SCAN+rVV10 relaxations of the phases in our DFT code, 15 runs (96 atoms): 60 to 185 s each on 8 vCPUs (AMD EPYC, Intel Xeon).", "r²SCAN+rVV10 single points in our DFT code, with a search for lower electronic states and Bader charges (96 atoms): 2,930 s on 8 vCPUs (Intel Xeon).", "the phases, bands and saddle relaxed again in r²SCAN, in our DFT code, with steps from PET-MAD (96 atoms): 2,591 s on 8 vCPUs (Intel Xeon).", "tighter r²SCAN relaxations of the phases in our DFT code (96 atoms): 259 s on 8 vCPUs (AMD EPYC).", "r²SCAN single points in our DFT code, with a search for lower electronic states (96 atoms): 1,358 s on 8 vCPUs (Intel Xeon).", "the phases, bands and saddle relaxed again in PBEsol, in our DFT code, with steps from PET-MAD (96 atoms): 2,078 s on 8 vCPUs (Intel Xeon).", "tighter PBEsol relaxations of the phases in our DFT code (96 atoms): 240 s on 8 vCPUs (Intel Xeon).", "PBEsol single points in our DFT code, with a search for lower electronic states (96 atoms): 392 s on 8 vCPUs (Intel Xeon).", "the phases, bands and saddle relaxed again in LDA, in our DFT code, with steps from PET-MAD (96 atoms): 1,733 s on 8 vCPUs (AMD EPYC).", "tighter LDA relaxations of the phases in our DFT code (96 atoms): 227 s on 8 vCPUs (AMD EPYC).", "LDA single points in our DFT code, with a search for lower electronic states (96 atoms): 452 s on 8 vCPUs (Intel Xeon).", "HSE06 single points in our DFT code, with a search for lower electronic states (96 atoms): 5,274 s on 16 vCPUs (Intel Xeon).", "r²SCAN+rVV10 single points in our DFT code, with a search for lower electronic states, 3 runs (96 atoms): 258 to 446 s each on 8 vCPUs (AMD EPYC, Intel Xeon).", "HSE06 single points in our DFT code, with a search for lower electronic states (96 atoms): 80 s on one H100."]}